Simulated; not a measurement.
{"formula": "Y2FeCoSi2", "space_group": "P-4m2", "property": "plasma frequency and Fermi velocity", "method": {"name": "r²SCAN", "program": "The DFT code and BoltzTraP2 26.3.1", "known_error": "In our tests on 28 metals, its plasma frequencies missed the measured ones by 13% in the median and were mostly too high, most of all in the magnets Fe and FeSn, at 1.7 and 2.6 times the measured."}, "notes": ["BoltzTraP2 interpolated the bands from 180 irreducible k-points. The sums over the Fermi surface are at 300 K, without spin–orbit coupling. The plasma frequency is Drude's, unscreened. All electrons are taken to have one mean free path λ, which isn't calculated. Correlations that make electrons heavier are left out.", "These are the figures of the magnetic order that is given, and can change much with that order.", "The remaining notes are on the crystal's structure and ground state.", "r²SCAN puts the magnetic metals Cr, Fe and Co too low in energy beside many of their compounds, so one that has been made can seem unstable, most of all where that element is among its competing phases.", "r²SCAN can give a metal moments that are too large, or that the real one lacks, and can choose the wrong order."], "structure": {"cell": {"a": 4.023, "c": 6.545}, "sites": [["Y", "2g", 0, 0.5, 0.3194], ["Fe", "1a", 0, 0, 0], ["Co", "1b", 0.5, 0.5, 0], ["Si", "2g", 0, 0.5, 0.8163]], "relaxed_in": "r²SCAN", "starting_structure": "a calculated one from the Open Quantum Materials Database"}, "values": {"plasma_frequency_eV": 3.24, "rms_fermi_velocity_1e5_m_per_s": 3.71, "resistivity_times_mean_free_path_1e-16_ohm_m2": 17.7, "lowest_plasma_frequency_eV": 2.71, "highest_plasma_frequency_eV": 3.47, "resistivity_times_mean_free_path_along_best_axis_1e-16_ohm_m2": 15.2, "resistivity_times_mean_free_path_along_worst_axis_1e-16_ohm_m2": 26.5, "spin_polarisation_of_current_percent": -8}, "ground_state": {"method": "r²SCAN", "program": "dft", "energy_above_hull_meV_per_atom": 44, "magnetic_order": "ferrimagnetic"}, "notes_on_the_results": {"notes": ["The plasma frequency is 3.47 eV in the ab plane and 2.71 along c, with a root mean square of 3.24.", "The resistivity times λ is 15.2 × 10⁻¹⁶ Ω m² in the ab plane and 26.5 along c, with a harmonic mean of 17.7.", "The mean plasma frequency is 2.20 eV for the majority spin and 2.38 eV for the minority spin, which add in squares. In these sums the two spins have 0.20 and 0.32 states per eV and atom, with root-mean-square velocities of 4.06 and 3.47 × 10⁵ m/s. With one relaxation time, the current's spin polarisation is 8%, in favour of the minority spin."]}, "run_times": {"this_property": ["r²SCAN single point with band energies (6 atoms, 864 k-points, bands at 75 k-points, spin-polarised): 33 s on 4 vCPUs (AMD EPYC).", "r²SCAN single point with band energies, 2 runs (6 atoms, 864 k-points, spin-polarised): 22 s (bands at 180 k-points) and 23 s (bands at 320 k-points) on 16 vCPUs (AMD EPYC).", "BoltzTraP2, band interpolation and Boltzmann transport, 2 runs (6 atoms, 8 bands): 4 s (180 irreducible k-points) and 6 s (75 irreducible k-points) on 4 vCPUs (AMD EPYC).", "Together these used 15 vCPU-minutes."]}}